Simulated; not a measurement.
{"formula": "Fe3Ni12Si", "space_group": "P4/mmm", "property": "electric field gradients and quadrupole couplings", "method": {"name": "r²SCAN", "program": "our DFT code", "known_error": "In our tests on 74 crystals, none a known magnet or with a U, 83 quadrupole couplings lay typically 10% from the measured ones, but small ones can be far off, and in four salts with nearly degenerate d orbitals Fe's Mössbauer splittings were mostly 1.6 to 3 times too large."}, "notes": ["The gradients are for atoms at rest. Vzz is the tensor's principal value of largest size. A coupling is the size of eQVzz/h, for the isotope's tabulated quadrupole moment Q (Stone, IAEA, INDC(NDS)-0833, 2021). A site's number counts its element's sites in the structure's order.", "The gradients are those of the magnetic state, whose order, uneven filling of the orbitals or slight distortion can give a site a gradient or an asymmetry that the structure's symmetry forbids. Where it makes a site's atoms differ, the largest is given. An NQR line leaves out the hyperfine field of that order, which would split it.", "The remaining notes are on the crystal's structure and ground state.", "r²SCAN puts the magnetic metals Cr, Fe and Co too low in energy beside many of their compounds, so one that has been made can seem unstable, most of all where that element is among its competing phases.", "r²SCAN can give a metal moments that are too large, or that the real one lacks, and can choose the wrong order."], "caution": "Some of these results are doubtful; see the notes after them.", "values": {"sites": {"Fe1": {"Vzz_1e21_V_per_m2": 0.05, "asymmetry": 0.0}, "Fe2": {"Vzz_1e21_V_per_m2": 0.74, "asymmetry": 0.0}, "Ni1": {"Vzz_1e21_V_per_m2": 0.99, "asymmetry": 0.0, "Vzz_axis": "along c", "isotope": "61Ni", "quadrupole_coupling_size_MHz": 3.88, "highest_NQR_line_MHz": 1.94}, "Ni2": {"Vzz_1e21_V_per_m2": -3.32, "asymmetry": 0.0, "Vzz_axis": "along c", "isotope": "61Ni", "quadrupole_coupling_size_MHz": 13.0, "highest_NQR_line_MHz": 6.51}, "Ni3": {"Vzz_1e21_V_per_m2": 0.49, "asymmetry": 0.0, "Vzz_axis": "along c", "isotope": "61Ni", "quadrupole_coupling_size_MHz": 1.91, "highest_NQR_line_MHz": 0.957}, "Ni4": {"Vzz_1e21_V_per_m2": 0.81, "asymmetry": 0.37, "Vzz_axis": "at right angles to c", "isotope": "61Ni", "quadrupole_coupling_size_MHz": 3.16, "highest_NQR_line_MHz": 1.62}, "Ni5": {"Vzz_1e21_V_per_m2": -1.66, "asymmetry": 0.44, "Vzz_axis": "at right angles to c", "isotope": "61Ni", "quadrupole_coupling_size_MHz": 6.49, "highest_NQR_line_MHz": 3.35}, "Si": {"Vzz_1e21_V_per_m2": -0.14, "asymmetry": 0.0}}}, "structure": {"cell": {"a": 3.505, "c": 13.997}, "sites": [["Fe", "1a", 0, 0, 0], ["Fe", "2g", 0, 0, 0.2513], ["Ni", "1c", 0.5, 0.5, 0], ["Ni", "1d", 0.5, 0.5, 0.5], ["Ni", "2h", 0.5, 0.5, 0.252], ["Ni", "4i", 0, 0.5, 0.1259], ["Ni", "4i", 0, 0.5, 0.3776], ["Si", "1b", 0, 0, 0.5]], "relaxed_in": "r²SCAN", "starting_structure": "a calculated one from the Alexandria database"}, "ground_state": {"method": "r²SCAN", "program": "our DFT code", "energy_above_hull_meV_per_atom": 11, "magnetic_order": "ferromagnetic", "kind_of_order_is_decided_in_this_method": false}, "notes_on_the_results": {"notes": ["At Ni3, a coarser mesh of k-points changes the gradient by 5%.", "By Löwdin's projections, Ni1's d orbitals hold 8.81 electrons, and dxy + dx²−y² − (dxz + dyz)/2 − dz² is +0.04, with z along the axis of Vzz; Ni2's d orbitals hold 8.86 electrons, and dxy + dx²−y² − (dxz + dyz)/2 − dz² is −0.02, with z along the axis of Vzz; Ni5's d orbitals hold 8.84 electrons, and dxy + dx²−y² − (dxz + dyz)/2 − dz² is +0.01, with z along the axis of Vzz. These counts move charge from anions to cations, so they compare only between sites with like neighbours, and to about 0.03 electron. A positive imbalance makes Vzz more positive, but uneven p orbitals, which aren't counted, often outweigh it.", "The gradient at Ni1, Ni2, Ni3, Ni4 and Ni5 is less sure than the known error says. In our repeats of gradients over 0.3 × 10²¹ V/m² that passed our other checks, our DFT code's and VASP's sizes differed by over a quarter at 17 of 48 sites of Ni and 12 of 44 of Ir, against 4% of all others.", "At Fe1, Fe2 and Si, a coarser mesh of k-points may change the gradient by up to a quarter, or by 0.04 × 10²¹ V/m² where it is small.", "The remaining notes are on the crystal's structure and ground state.", "The magnetic order is undecided, since the lowest states are too close to rank with confidence."]}, "run_times": {"this_property": ["Our DFT code, r²SCAN single point with electric field gradients, 2 runs (16 atoms, spin-polarised): 40 s (512 k-points) and 2.4 min (1,176 k-points) on 16 vCPUs.", "Our DFT code, r²SCAN single point (16 atoms, 1,568 k-points, spin-polarised): 67 s on 16 vCPUs (AMD EPYC).", "Together these used 66 vCPU-minutes."]}}